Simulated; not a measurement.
{"formula": "CaAlNpO6", "space_group": "P-31c", "property": "band gap", "method": {"name": "HSE06, without phonons or spin–orbit coupling, but for the values that name the coupling", "program": "dft", "known_error": "In our three tests on gaps that end in an empty f level, HSE06 without spin–orbit coupling lay 0 to 1.1 eV above the measured optical gap."}, "notes": ["The change that spin–orbit coupling makes to the gap is from HSE06 made self-consistent with it."], "values": {"band_gap_eV": 2.86, "gap_type": "direct", "valence_top_at": "Γ", "conduction_bottom_at": "Γ", "least_direct_gap_eV": 2.86, "band_gap_with_spin_orbit_eV": 2.6, "least_direct_gap_with_spin_orbit_eV": 2.6}, "structure": {"cell": {"a": 5.202, "c": 9.952}, "sites": [["Ca", "2b", 0, 0, 0], ["Al", "2c", "1/3", "2/3", 0.25], ["Np", "2d", "2/3", "1/3", 0.25], ["O", "12i", 0.0146, 0.3721, 0.1446]], "relaxed_in": "r²SCAN", "starting_structure": "a calculated one from the Alexandria database"}, "ground_state": {"method": "r²SCAN", "program": "dft", "energy_above_hull_meV_per_atom": 115, "band_gap_eV": 1.22, "band_gap_with_spin_orbit_eV": 1.01, "magnetic_order": "none"}, "run_times": {"this_property": ["HSE06 single point with band energies (18 atoms, 75 k-points, bands at 5 k-points): 2.0 min on 16 vCPUs (Intel Xeon).", "HSE06 single point (18 atoms, 32 k-points): 33 s on 16 vCPUs (Intel Xeon).", "HSE06+SOC single point (18 atoms, 32 k-points): 4.2 min on 16 vCPUs (Intel Xeon).", "Together these used 1.8 vCPU-hours."]}}